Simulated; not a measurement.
{"formula": "Ba2CeUO6", "space_group": "I4/m", "property": "magnetic ground state among collinear orders", "method": {"name": "r²SCAN+U (U = 1 eV on Ce and 1 eV on uranium)", "program": "dft", "known_error": "On oxides and halides of Ce and uranium we have tested it on only two measured magnets, which are too few to give its error."}, "notes": ["The moments are spins alone, and a site's is that within a sphere whose radius is about 0.4 of its atom's shortest bond.", "The values with spin–orbit coupling rest on a further run, with no atom moved and the spins started along c. All the others leave it out. A small change in Ce's spin doesn't show that the coupling matters little.", "The moments on uranium are the spins alone, without the orbital moment, which opposes the spin and is usually as large or larger. The real moments on uranium, and their order, may be quite different, or they may vanish.", "The electrons with a U may settle in several states, and this is the lowest that a search found in this cell. The moment on Ce is the spin alone, without the orbital moment, which opposes the spin and is usually larger.", "In our tests on UO₂, CeO₂ and CeF₃, the gap in r²SCAN+U was about 1 to 3 eV too narrow (against the measured gaps in Chen and Kaltsoyannis, J. Phys. Chem. C 126, 11426, 2022; Lukens et al., Chemical Science, 2023; and Itoh et al., Journal of Luminescence, 2009).", "With spin–orbit coupling a gap in r²SCAN+U is usually too narrow, so it needn't be nearer the real one than the gap without."], "caution": "Some of these results are doubtful; see the notes after them.", "structure": {"cell": {"a": 6.216, "c": 9.013}, "sites": [["Ba", "4d", 0, 0.5, 0.25], ["Ce", "2a", 0, 0, 0], ["U", "2b", 0, 0, 0.5], ["O", "4e", 0, 0, 0.2607], ["O", "8h", 0.1987, 0.3268, 0]], "relaxed_in": "r²SCAN+U (U = 1 eV on Ce and 1 eV on uranium)", "starting_structure": "a calculated one from the Alexandria database"}, "values": {"magnetic_order": "ferrimagnetic", "kind_of_order_is_decided_in_this_method": true, "net_moment_μB_per_formula_unit": 0.0, "site_moments_μB": {"Ce": 0.94, "U": -0.9}, "with_spin_orbit": {"sizes_of_spin_moments_μB": {"Ce": 0.93, "U": 0.84}}, "without_it_on_the_same_k_points": {"sizes_of_spin_moments_μB": {"Ce": 0.94, "U": 0.9}}, "list_of_orders": [{"order": "the ground state's order (spins opposed in none of the U–U pairs at 6.22 Å, none at 6.29 Å, all of the Ce–U pairs at 4.40 Å and all at 4.51 Å)", "energy_meV_per_magnetic_atom": -3.3}, {"order": "spins opposed in all of the U–U pairs at 6.22 Å, half at 6.29 Å, half of the Ce–U pairs at 4.40 Å and all at 4.51 Å", "energy_meV_per_magnetic_atom": -2.3}, {"order": "spins opposed in none of the U–U pairs at 6.22 Å, all at 6.29 Å, all of the Ce–U pairs at 4.40 Å and none at 4.51 Å", "energy_meV_per_magnetic_atom": -1.9}, {"order": "parallel spins", "energy_meV_per_magnetic_atom": 0}]}, "ground_state": {"method": "r²SCAN+U", "program": "dft", "energy_above_hull_meV_per_atom": 7}, "notes_on_the_results": {"notes": ["By their coarse meshes of k-points, the list's energies can be several meV off.", "The crystal lies 7 meV per atom above another structure of this formula, one built by analogy with a form of Ba₂GdMoO₆, in space group P-1.", "Spins are opposed in all of the Ce–U pairs at 4.40 Å and in all at 4.51 Å.", "This is the lowest state found from eight collinear starts. The list's distances and energies, per Ce or U atom, are from rougher runs with fewer k-points, on the structure relaxed from parallel spins. With the full k-points, and relaxed only where that promised a gain, this state lies 3.3 meV per Ce or U atom below parallel spins. Relaxing this order promised next to no gain, so its structure is the one to which the parallel start relaxed. The list leaves out further states, from −1.8 up."]}}